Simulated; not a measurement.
{"formula": "IF3", "space_group": "Pnma", "property": "electric field gradients and quadrupole couplings", "method": {"name": "r²SCAN+rVV10", "program": "dft", "known_error": "In our tests on 74 crystals, 83 quadrupole couplings of various elements lay typically 10% from the measured ones, and within 25% four times in five, though small ones can be far off."}, "notes": ["The gradients are for atoms at rest. Vzz is the tensor's principal value of largest size. A coupling is the size of eQVzz/h, for the isotope's tabulated quadrupole moment Q (Stone, IAEA, INDC(NDS)-0833, 2021). A site's number counts its element's sites in the structure's order.", "Spin–orbit coupling is left out, which can move the gradients at and beside I. In our tests it moved some heavy elements' by next to nothing, and Bi's in Bi₂Se₃ by over half.", "The remaining notes are on the crystal's structure and ground state.", "In a crystal of molecules, the gap in r²SCAN+rVV10 was typically 35 to 45% narrower than by G₀W₀ in our tests."], "values": {"sites": {"I": {"Vzz_1e21_V_per_m2": -223, "asymmetry": 0.11, "Vzz_axis": "at 89° to its shortest bond (to F)", "isotope": "127I", "quadrupole_coupling_size_MHz": 3715, "highest_NQR_line_MHz": 1112}, "F1": {"Vzz_1e21_V_per_m2": 26.0, "asymmetry": 0.1}, "F2": {"Vzz_1e21_V_per_m2": 17.3, "asymmetry": 0.12}}}, "structure": {"cell": {"a": 8.586, "b": 6.608, "c": 4.612}, "sites": [["I", "4c", 0.1876, 0.25, -0.0073], ["F", "4c", 0.0662, 0.25, 0.3335], ["F", "8d", 0.1672, 0.548, 0.0617]], "relaxed_in": "r²SCAN+rVV10", "starting_structure": "a calculated one from the Materials Project"}, "ground_state": {"method": "r²SCAN+rVV10", "program": "dft", "energy_above_hull_meV_per_atom": 101, "magnetic_order": "none"}, "notes_on_the_results": {"notes": ["Among the atoms of I, Vzz lies along 2 different directions.", "By Löwdin's projections, I's p orbital along the axis of Vzz holds 1.98 electrons, and the two across it 0.68 each on average. These counts move charge from anions to cations, so they compare only between sites with like neighbours, and to about 0.03 electron. In our tests such counts followed large changes of a gradient, but not always those of about 10%."]}, "run_times": {"this_property": ["r²SCAN+rVV10 single point with electric field gradients (16 atoms, 144 k-points): 34 s on 4 vCPUs (Intel Xeon).", "r²SCAN+rVV10 single point (16 atoms, 144 k-points): 18 s on 4 vCPUs (AMD EPYC).", "Together these used 3.5 vCPU-minutes."]}}